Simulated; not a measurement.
{"formula": "LaMg", "space_group": "Pm-3m", "property": "shifts of the vibrations at Γ with pressure", "method": {"name": "harmonic modes at Γ, from force constants by perturbation theory in r²SCAN, in cells with 2% less and more volume, with the shape and atoms relaxed", "program": "The DFT code, with our own scripts for the modes and their slopes", "known_error": "In our only test on a metal, Sb, the slope was nearly twice the measured one, while in 14 insulators without moments, half of 62 measured slopes, all under 10 cm⁻¹ per GPa, were met within 0.4."}, "notes": ["A Grüneisen parameter is −d ln ν/d ln V, and a slope is that times the frequency over the bulk modulus, both at zero pressure and 0 K.", "In our tests on 20 non-magnetic metals in r²SCAN, 1.5 times the k-points along each axis changed the highest line's Grüneisen parameter by 3% or less in 18, and by 10 and 14% in the other two.", "In our tests, two codes' Grüneisen parameters differed by up to 0.15 for lines above 170 cm⁻¹, and mostly by up to 0.4 for those from 90 to 150, and none under 90 was compared.", "The k-points can move a metal's low modes far: in our tests a denser mesh raised one by half in one metal, and made a large imaginary one real in another."], "caution": "Some of these results are doubtful; see the notes after them.", "structure": {"cell": {"a": 3.98}, "sites": [["La", "1a", 0, 0, 0], ["Mg", "1b", 0.5, 0.5, 0.5]], "relaxed_in": "r²SCAN", "starting_structure": "a measured one from the Crystallography Open Database"}, "values": {"highest_mode_slope_cm-1_per_GPa": 7.6, "highest_mode_gruneisen_parameter": 1.3, "least_gruneisen_parameter_of_modes_from_50_cm-1": 1.3, "modes": [{"frequency_cm-1": 200, "symmetry": "T1u", "allowed_in": "infrared", "gruneisen_parameter": 1.3, "slope_cm-1_per_GPa": 7.6, "kinetic_energy_and_motion": "Mg 85%"}], "bulk_modulus_GPa": 34}, "ground_state": {"method": "r²SCAN", "program": "dft", "energy_above_hull_meV_per_atom": 0, "magnetic_order": "none"}, "notes_on_the_results": {"notes": ["If it's really a metal, free electrons largely hide the infrared lines.", "A separate calculation of its harmonic spectrum, by frozen waves, found no imaginary mode at its own wavevectors."]}, "run_times": {"this_property": ["r²SCAN relaxation in a fixed cell, 3 runs (2 atoms, 3,456 k-points, 1 step): 8 to 9 s each on 4 vCPUs (AMD EPYC), summing to 26 s.", "r²SCAN DFPT Γ-point phonons with their ground state, 3 runs (2 atoms, 3,456 k-points): 26 to 28 s each on 16 vCPUs (AMD EPYC), summing to 81 s.", "Together these used 23 vCPU-minutes."]}}